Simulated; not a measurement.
{"conductor": "MoP (WC type)", "space_group": "P-6m2 (187)", "shape": "a free-standing (0001) film with both faces ending in Mo", "atoms_in_the_bare_cut's_repeat": "Mo4P3", "cover_on_the_upper_face": "O", "nominal_thickness_nm_at_r²SCAN's_lattice": 1.11, "series": ["The (0001) films of MoP (WC type) with both faces ending in Mo, with O on the upper face", "Covers on the 1.11 nm (0001) film of MoP (WC type) with both faces ending in Mo"], "about": "The ballistic conductance counts the channels that are open along the current, with the atoms at rest. It's the most that this perfect periodic structure could pass, with ideal contacts, and isn't a resistivity: a real line conducts far less once it's longer than a mean free path, and roughness can scatter its surface's states most.", "method": "Plane-wave PAW DFT in VASP, in r²SCAN, PBEsol, RPBE and PBEsol+SOC, at 450 eV, with the datasets O, P and Mo_pv, about 13 Å of vacuum and no dipole correction. The structure is r²SCAN's, and in PBEsol and RPBE it's scaled evenly to that method's own bulk volume, without being relaxed again. PBEsol+SOC adds spin–orbit coupling to PBEsol's converged potential, without further self-consistency. The self-consistent run, which gives the work function, has a Gaussian smearing of 0.06 eV, and k-points that span 60 Å or more. In its fixed potential we took the bands and their slopes at 1054 k-points in r²SCAN, on a mesh that is 3 times as fine near the Fermi level. Our own script then continued each level linearly across its cell of that mesh, found the chemical potential at 300 K, and averaged the number of open channels over the electrons' energies. The bulk's values are calculated likewise, along the same direction. The nominal thickness is that of a layer that holds the conductor's atoms at the bulk's mean volume for an atom. The adsorption energy is over the bare film and half of a molecule of O2, at 0 K and with no zero-point energy, so a negative one binds. 1 fΩ m² is 10⁻¹⁵ Ω m², and one quantum is 77.5 µS.", "structure_found_by": "It's a flat cut through the crystal. It keeps r²SCAN's bulk lattice along its plane, in the shortest repeat. PBEsol relaxed all its atoms, both as cut and from a shaken start with no symmetry. The shaken one ended no lower, to within 4 meV, so r²SCAN then relaxed the other. Longer repeats and other packings weren't searched, so it needn't be the lowest form, and a real film might reconstruct or break up. One O atom in each 2 of those repeats was then set on the upper face at 6 places in turn, and the whole film was shaken and relaxed in PBEsol. Those ended up to 1.04 eV apart, and r²SCAN relaxed the lowest, in any symmetry that it nearly had and that cost it no energy. It did the same for the next that was over 0.02 eV higher, and this is the lower of the two. Other coverages, other orders and starts beneath the face weren't tried. The cover has one atom in every 2 repeats of the bare film, or 5.5 per nm². It's perfectly ordered, so it changes the bands but scatters nothing. Its atoms lie 3.2 Å apart, in rows that are 5.6 Å apart and run at 60° to [11-20] and 30° to [1-100]. r²SCAN's relaxation has 0.1 eV of smearing, and k-points that span 40 Å or more. With those it also tried a start with parallel moments and one with mixed signs. No moment of 0.1 μB stayed that lowers the cell by 3 meV, so the final runs start with no spin.", "tests": "Our sums gave free electrons' exact conductance within 1% in one, two and three dimensions, but they can miscount at a node or a small gap, usually upwards, unless the mesh there is very fine. Several metals' bulk conductances are within about 1% of those that a second code, our DFT code, gave by another method, and CoSi's and CuAl2's within 3%. A finer mesh moved most tested bulks' by at most about 1%. In seven films, of Cu, Ru, Mo, NiAl, MoP, CoSi and NbAs, a cutoff of 600 eV, 5 Å more vacuum, denser k-points or a finer mesh for the bands moved r²SCAN's conductance by at most 1.1%, its excess energy by 0.4% and its work function by 0.03 eV (0.7%). ", "lab_check": "The conductance hasn't been checked against measurements. The work functions missed our check, on 24 clean faces of ten elements, in films of 1.5 nm or more, against Derry, Kern and Worth's recommended values (as arXiv:1902.07811 quotes them). On average r²SCAN's were 0.28 eV (5.9%) off, PBEsol's 0.20 eV (4.2%) and RPBE's 0.41 eV (8.7%), mostly too low, where our mark was 5%. Their changes between faces were 38 to 43% off, against a mark of 35%, though about 89% had the right sign.", "results": {"r²SCAN": {"ballistic_conductance_along": {"[11-20]": {"in_quanta_of_2e2_over_h_per_nm_of_width": 6.61, "per_area_of_the_cross_section_per_fOhm_m2": 0.46, "the_bulk's_per_fOhm_m2": 0.6, "over_the_bulk's": 0.768, "over_the_bare_film's": 0.821, "quanta_with_the_chemical_potential_shifted_by_eV": {"-0.2": 8.86, "-0.1": 7.66, "+0.1": 5.71, "+0.2": 5.8}, "conductivity_over_the_bulk's_if_all_states_had_one_lifetime": 0.329}, "[1-100]": {"in_quanta_of_2e2_over_h_per_nm_of_width": 7.14, "per_area_of_the_cross_section_per_fOhm_m2": 0.497, "the_bulk's_per_fOhm_m2": 0.593, "over_the_bulk's": 0.837, "over_the_bare_film's": 0.874, "quanta_with_the_chemical_potential_shifted_by_eV": {"-0.2": 9.75, "-0.1": 8.68, "+0.1": 6.19, "+0.2": 6.32}, "conductivity_over_the_bulk's_if_all_states_had_one_lifetime": 0.379}}, "density_of_states_at_the_chemical_potential_per_eV_and_atom_of_the_conductor": 0.712, "the_bulk's_density_of_states": 0.369, "mean_of_the_two_faces'_work_functions_eV": 4.5, "adsorption_energy_eV_per_atom": -4.33}, "PBEsol": {"lengths_scaled_by": 0.993, "ballistic_conductance_along": {"[11-20]": {"in_quanta_of_2e2_over_h_per_nm_of_width": 7.34, "per_area_of_the_cross_section_per_fOhm_m2": 0.515, "the_bulk's_per_fOhm_m2": 0.628, "over_the_bulk's": 0.82, "over_the_bare_film's": 0.76, "quanta_with_the_chemical_potential_shifted_by_eV": {"-0.2": 9.35, "-0.1": 8.45, "+0.1": 6.54, "+0.2": 5.97}, "conductivity_over_the_bulk's_if_all_states_had_one_lifetime": 0.352}, "[1-100]": {"in_quanta_of_2e2_over_h_per_nm_of_width": 7.99, "per_area_of_the_cross_section_per_fOhm_m2": 0.56, "the_bulk's_per_fOhm_m2": 0.62, "over_the_bulk's": 0.904, "over_the_bare_film's": 0.818, "quanta_with_the_chemical_potential_shifted_by_eV": {"-0.2": 10.2, "-0.1": 9.5, "+0.1": 7.03, "+0.2": 7.03}, "conductivity_over_the_bulk's_if_all_states_had_one_lifetime": 0.403}}, "density_of_states_at_the_chemical_potential_per_eV_and_atom_of_the_conductor": 0.798, "the_bulk's_density_of_states": 0.384, "mean_of_the_two_faces'_work_functions_eV": 4.51, "adsorption_energy_eV_per_atom": -4.4}, "RPBE": {"lengths_scaled_by": 1.0061, "ballistic_conductance_along": {"[11-20]": {"in_quanta_of_2e2_over_h_per_nm_of_width": 7.09, "per_area_of_the_cross_section_per_fOhm_m2": 0.49, "the_bulk's_per_fOhm_m2": 0.604, "over_the_bulk's": 0.812, "over_the_bare_film's": 0.772, "quanta_with_the_chemical_potential_shifted_by_eV": {"-0.2": 9.21, "-0.1": 8.22, "+0.1": 6.24, "+0.2": 5.88}, "conductivity_over_the_bulk's_if_all_states_had_one_lifetime": 0.352}, "[1-100]": {"in_quanta_of_2e2_over_h_per_nm_of_width": 7.67, "per_area_of_the_cross_section_per_fOhm_m2": 0.53, "the_bulk's_per_fOhm_m2": 0.597, "over_the_bulk's": 0.889, "over_the_bare_film's": 0.826, "quanta_with_the_chemical_potential_shifted_by_eV": {"-0.2": 9.97, "-0.1": 9.26, "+0.1": 6.72, "+0.2": 6.85}, "conductivity_over_the_bulk's_if_all_states_had_one_lifetime": 0.4}}, "density_of_states_at_the_chemical_potential_per_eV_and_atom_of_the_conductor": 0.824, "the_bulk's_density_of_states": 0.408, "mean_of_the_two_faces'_work_functions_eV": 4.28, "adsorption_energy_eV_per_atom": -3.84}, "PBEsol+SOC": {"lengths_scaled_by": 0.993, "ballistic_conductance_along": {"[11-20]": {"in_quanta_of_2e2_over_h_per_nm_of_width": 7.17, "per_area_of_the_cross_section_per_fOhm_m2": 0.503, "the_bulk's_per_fOhm_m2": 0.627, "over_the_bulk's": 0.801, "over_the_bare_film's": 0.743, "quanta_with_the_chemical_potential_shifted_by_eV": {"-0.2": 9.23, "-0.1": 8.32, "+0.1": 6.48, "+0.2": 5.89}, "conductivity_over_the_bulk's_if_all_states_had_one_lifetime": 0.34}, "[1-100]": {"in_quanta_of_2e2_over_h_per_nm_of_width": 7.78, "per_area_of_the_cross_section_per_fOhm_m2": 0.546, "the_bulk's_per_fOhm_m2": 0.619, "over_the_bulk's": 0.881, "over_the_bare_film's": 0.799, "quanta_with_the_chemical_potential_shifted_by_eV": {"-0.2": 10.1, "-0.1": 9.32, "+0.1": 6.98, "+0.2": 6.94}, "conductivity_over_the_bulk's_if_all_states_had_one_lifetime": 0.388}}, "density_of_states_at_the_chemical_potential_per_eV_and_atom_of_the_conductor": 0.768, "the_bulk's_density_of_states": 0.385}}, "agreement_on_the_conductance_per_area": {"[11-20]": {"range_across_methods_as_percent_of_their_mean": 11, "it_is": "below the bulk's in every method"}, "[1-100]": {"range_across_methods_as_percent_of_their_mean": 12, "it_is": "below the bulk's in every method"}}, "inside_the_film": {"about": "In r²SCAN. The shares of the conductance along [11-20] weigh each state by its projections on the atoms' spheres, which favour d orbitals.", "layers": 7, "spacings_of_the_top_layers_in_the_bulk_and_here_A": [[1.59, 1.488], [1.59, 1.653], [1.59, 1.599]], "the_cover": {"atoms_per_nm2": 5.5, "height_over_the_conductor's_highest_atom_A": 1.07, "bonds_within_1.25_times_its_shortest_A": {"Mo": [2.01, 2.15, 2.15]}, "percent_of_the_conductance": 1.0}, "percent_of_the_conductance_by_layer_from_the_top": [["Mo2", 22.9], ["P2", 0.7], ["Mo2", 22.5], ["P2", 1.1], ["Mo2", 24.1], ["P2", 0.9], ["Mo2", 26.8]]}, "structure_in_r²SCAN": {"repeat_A": [[4.8539, 2.8024, 0.0], [-1.618, 2.8024, 0.0]], "currents'_directions": {"[11-20]": [1.0, 0.0, 0.0], "[1-100]": [0.0, -1.0, 0.0]}, "atoms_A": [["Mo", -0.009, 0.023, 7.563], ["P", 1.609, 0.957, 8.964], ["Mo", -0.013, 0.021, 10.642], ["P", 1.598, 0.951, 12.238], ["Mo", -0.045, 0.002, 13.844], ["P", 1.606, 0.956, 15.371], ["Mo", 0.102, 0.087, 16.991], ["Mo", 1.602, 2.821, 7.559], ["P", 3.22, 3.755, 8.955], ["Mo", 1.606, 2.824, 10.645], ["P", 3.234, 3.764, 12.233], ["Mo", 1.635, 2.841, 13.825], ["P", 3.233, 3.763, 15.604], ["Mo", 1.52, 2.774, 16.96], ["O", 1.57, 0.935, 18.066]]}, "run_times": ["r²SCAN relaxation of a bulk crystal, in VASP, 4 runs (1 to 2 atoms): 13 to 80 s each on 16 vCPUs (AMD EPYC).", "r²SCAN bands of a bulk crystal, in VASP (2 atoms): 307 s on 16 vCPUs (AMD EPYC).", "PBEsol relaxation of a bulk crystal, in VASP, 4 runs (1 to 2 atoms): 6 to 25 s each on 16 vCPUs (AMD EPYC).", "PBEsol bands of a bulk crystal, in VASP (2 atoms): 85 s on 16 vCPUs (Intel Xeon).", "RPBE relaxation of a bulk crystal, in VASP, 4 runs (1 to 2 atoms): 9 to 28 s each on 16 vCPUs (AMD EPYC).", "RPBE bands of a bulk crystal, in VASP (2 atoms): 112 s on 16 vCPUs (AMD EPYC).", "PBEsol bands with spin–orbit coupling of a bulk crystal, in VASP (2 atoms): 344 s on 16 vCPUs (AMD EPYC).", "PBEsol relaxation of a film, in VASP, 10 runs (7 to 15 atoms): 73 to 2,913 s each on 16 vCPUs (AMD EPYC, Intel Xeon).", "r²SCAN relaxation of a film, in VASP, 3 runs (7 to 15 atoms): 235 to 1,639 s each on 16 vCPUs (AMD EPYC).", "r²SCAN single point of a film, in VASP, 7 runs (7 to 15 atoms): 196 to 1,776 s each on 16 vCPUs (AMD EPYC, Intel Xeon).", "r²SCAN bands of a film, in VASP, 2 runs (7 to 15 atoms): 2,061 to 11,668 s each on 16 vCPUs (AMD EPYC, Intel Xeon).", "r²SCAN single point of a bulk crystal, in VASP, 2 runs (1 to 2 atoms): 17 to 59 s each on 16 vCPUs (AMD EPYC, Intel Xeon).", "PBEsol bands of a film, in VASP, 2 runs (7 to 15 atoms): 1,219 to 5,003 s each on 16 vCPUs (AMD EPYC, Intel Xeon).", "PBEsol single point of a bulk crystal, in VASP, 2 runs (1 to 2 atoms): 12 to 16 s each on 16 vCPUs (AMD EPYC, Intel Xeon).", "RPBE bands of a film, in VASP, 2 runs (7 to 15 atoms): 852 to 4,557 s each on 16 vCPUs (AMD EPYC, Intel Xeon).", "RPBE single point of a bulk crystal, in VASP, 2 runs (1 to 2 atoms): 9 to 16 s each on 16 vCPUs (AMD EPYC).", "PBEsol bands with spin–orbit coupling of a film, in VASP, 2 runs (7 to 15 atoms): 6,051 to 22,329 s each on 16 vCPUs (AMD EPYC, Intel Xeon).", "r²SCAN relaxation of a molecule, in VASP, 2 runs (2 atoms): 24 to 63 s each on 16 vCPUs (AMD EPYC).", "r²SCAN single point of a molecule, in VASP (2 atoms): 34 s on 16 vCPUs (AMD EPYC).", "PBEsol single point of a film, in VASP (7 atoms): 123 s on 16 vCPUs (Intel Xeon).", "PBEsol relaxation of a molecule, in VASP, 2 runs (2 atoms): 14 to 30 s each on 16 vCPUs (AMD EPYC).", "PBEsol single point of a molecule, in VASP (2 atoms): 14 s on 16 vCPUs (AMD EPYC).", "RPBE single point of a film, in VASP (7 atoms): 148 s on 16 vCPUs (Intel Xeon).", "RPBE relaxation of a molecule, in VASP, 2 runs (2 atoms): 17 to 28 s each on 16 vCPUs (AMD EPYC).", "RPBE single point of a molecule, in VASP (2 atoms): 13 s on 16 vCPUs (AMD EPYC)."]}